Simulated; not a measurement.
{"formula": "Y6Al2ON", "space_group": "Fm-3m", "property": "orbital make-up of the electronic states", "method": {"name": "r²SCAN, with Löwdin's projections of the states", "program": "our DFT code", "known_error": "In our tests on 61 crystals, our DFT code and VASP agreed within 0.05 eV on a centre and 1 point on a share nine times in ten, but another choice of orbitals often changes a share by 10 to 60% of itself, and typically moves a centre by 0.1 eV, or by 0.3 for an early metal's d and 0.7 for a metal's p."}, "notes": ["Our DFT code projects the states on free atoms' orbitals, made orthogonal by Löwdin's method, and our own script averages over energy, so counts and shares are approximate.", "A shell's centre is the mean energy of the middle 80% of its filled states, over all its element's atoms, and its marks are the means around their 10% and 90% points. Its count includes its share of the bonds, so a formally empty shell has one too.", "What a shell has below the lowest energy that is counted, as in the 2s bands of N, O and F, is left out, so its count can be short.", "Energies are from the Fermi level, and states are counted down to −12 eV. A shell may have gaps between its marks, so its centre is a mean and needn't be a level. Weight in a distant band can pull a mark far out, and the centre too.", "Densities of states are of both spins, and are converged to about 5%, except beside narrow peaks and in dips. Those at the Fermi level are averaged over about 0.1 eV, so beside a steep edge they take in its tail.", "The rest of the states lies in shells that aren't named, such as most elements' outer s, or in no orbital, as between the atoms. Most metals' empty p shells aren't projected on, so their neighbours' counts and shares take in part of that weight.", "The d shell of Y is wide enough to take in part of the neighbours' states, so its weight in the filled states and at the Fermi level can be too high."], "structure": {"cell": {"a": 9.483}, "sites": [["Y", "24e", 0.2519, 0, 0], ["Al", "8c", 0.25, 0.25, 0.25], ["O", "4a", 0, 0, 0], ["N", "4b", 0.5, 0.5, 0.5]], "relaxed_in": "r²SCAN", "starting_structure": "a calculated one from the Alexandria database"}, "values": {"filled_shells": {"Y 4d": {"electrons_per_atom": 2.0, "centre_eV": -2.24, "lower_mark_eV": -5.8, "upper_mark_eV": -0.3}, "Al 3p": {"electrons_per_atom": 2.5, "centre_eV": -1.9, "lower_mark_eV": -3.1, "upper_mark_eV": -1.3}, "O 2p": {"electrons_per_atom": 4.9, "centre_eV": -6.51, "lower_mark_eV": -6.7, "upper_mark_eV": -5.0}, "N 2p": {"electrons_per_atom": 4.1, "centre_eV": -4.23, "lower_mark_eV": -4.9, "upper_mark_eV": -3.8}}, "states_at_the_fermi_level_per_eV_per_atom": 0.48, "mean_states_per_eV_per_atom_in_ranges_from_the_fermi_level": {"−1.5 to 0 eV": 0.48, "−0.3 to 0 eV": 0.44, "0 to 0.3 eV": 0.44, "0 to 1.5 eV": 0.9}, "shares_at_the_fermi_level_percent": {"Y 4d": 93, "O 2p": 1, "Al 3p": 1, "N 2p": 1, "the rest": 5}, "states_at_the_fermi_level_per_eV_per_atom_of_its_element": {"Y 4d": 0.75, "Al 3p": 0.015, "O 2p": 0.036, "N 2p": 0.025}}, "ground_state": {"method": "r²SCAN", "program": "our DFT code", "energy_above_hull_meV_per_atom": 0, "magnetic_order": "none"}, "notes_on_the_results": {"notes": ["Within 1.5 eV of the Fermi level the density of states, per eV and atom and averaged over about 0.1 eV, is highest (1.61) at +1.45 eV. Within 1.5 eV of the Fermi level it is lowest (0.11) at −1.00 eV."]}, "run_times": {"this_property": ["Our DFT code, r²SCAN single point with density of states (10 atoms, 7×7×7 k-mesh, 12×12×12 k-mesh for the density of states): 23 s on 4 vCPUs (AMD EPYC)."]}}